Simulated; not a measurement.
{"formula": "LiTaF6", "space_group": "R-3", "property": "point defect", "of": {"defect": "interstitial H"}, "method": {"name": "HSE06 supercell at one k-point, with the atoms held where r²SCAN left them after a search in PBEsol, and corrected for its size", "program": "VASP 6.6.1, with our DFT code for the band gap and the permittivities, and pydefect 0.10.1 for the correction", "known_error": "Hydrogen's levels were 0.09 eV from measured ones on average in eight semiconductors, though in wide gaps it came out deep where a shallow state is also seen."}, "notes": ["Charges from +1 to −1 were calculated, in a supercell of 64 atoms whose images lie 10.4 Å apart. There, at one mean-value k-point, away from Γ, VASP relaxed ten defect structures with PBEsol, and then, with r²SCAN, the best at each charge that the defect held. A relaxation stops, often at its first step in the second functional, once it is predicted to gain under 4 meV more in the first or 8 meV in the second, and that gain is counted. One that runs out of steps may have up to 50 meV left. The size correction (after Kumagai and Oba) uses a static permittivity of 6.0 to 6.3 by axis.", "Only its likeliest places were calculated, so a lower one may have been missed.", "The remaining notes are on the crystal's structure and ground state.", "The gap of a halide in r²SCAN is typically 25 to 35% too narrow, by our tests.", "With spin–orbit coupling a gap in r²SCAN is usually too narrow, so it needn't be nearer the real one than the gap without."], "caution": "Some of these results are doubtful; see the notes after them.", "values": {"stable_charges": null, "transition_levels": null}, "structure": {"cell": {"a": 5.205, "c": 13.618}, "sites": [["Li", "3a", 0, 0, 0], ["Ta", "3b", 0, 0, 0.5], ["F", "18f", 0.0088, 0.4023, 0.2475]], "relaxed_in": "r²SCAN", "starting_structure": "a calculated one from the Materials Project"}, "ground_state": {"method": "r²SCAN", "program": "our DFT code", "energy_above_hull_meV_per_atom": 0, "magnetic_order": "none"}, "notes_on_the_results": {"notes": ["VASP then ran HSE06 on three of the defect's structures and on the perfect cell, with the atoms held. Those are the states that were stable in r²SCAN or might become so, and the hybrid hasn't tested any other charge. The valence-band top is the perfect cell's highest level, moved by r²SCAN's step from its k-point to the true top, and the gap of 8.6 eV is HSE06's by our DFT code. These values leave out spin–orbit coupling, which narrows the ground state's gap by 0.15 eV.", "Its levels in HSE06 aren't settled, since not every run finished soundly.", "Counting from the valence-band top, the study from r²SCAN's energies, in the same gap, has (+1/−1) at 6.59 eV.", "These further numbers aren't settled. By HSE06's own states, at +1 and −1, (+1/−1) lies 1.91 eV below the conduction-band bottom."]}, "run_times": {"this_property": ["Our DFT code, r²SCAN single point (8 atoms, 98 k-points): 5 s on 4 vCPUs (AMD EPYC).", "Our DFT code, HSE06 single point with band energies (8 atoms, 4×4×4 k-mesh, bands at 1 k-point): 12 s on 16 vCPUs (AMD EPYC).", "Our DFT code, r²SCAN single point with band energies (8 atoms, 6×6×6 k-mesh, bands at 4 k-points): 6 s on 4 vCPUs (AMD EPYC).", "Our DFT code, r²SCAN DFPT Γ-point phonons, permittivity and Born charges with their ground state (8 atoms, 98 k-points, further k-points of its own for the field's response): 13 s on 16 vCPUs (AMD EPYC).", "pydefect, finite-size charge corrections, 12 runs: 2 to 3 s each on 4 vCPUs, summing to 32 s.", "Its runs, timed or not, include those on the perfect crystal, and the semilocal search for the defect's structures."]}}